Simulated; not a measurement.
{"formula": "MgZn14Ga", "space_group": "Amm2", "property": "relaxed structure and formation energy", "method": {"name": "r²SCAN", "program": "dft", "known_error": "On alloys and other crystals with few anions or none in our tests, it missed measured formation enthalpies by 0.05 eV per atom and volumes by 1.5% on average. Its competing phases and elements may have used any of our builds. Put on one zero, their energies agreed within 0.13 meV per atom in nine of ten, but about one magnetic run in fifty ended in another state."}, "notes": ["A learned potential took the relaxation's first steps, and DFT finished it. No distortion of lower symmetry was looked for, except any that an order of spins or orbitals brings, so the crystal may be unstable against one.", "The hull is built from a list of measured and predicted phases of these elements, in the same method. Most of those were relaxed by a learned potential and then loosely by DFT, which in a few left the potential's cell as it was.", "The states at the Fermi level are averaged over about 0.1 eV.", "A label such as Zn1 counts that element's sites, in the structure's order.", "The formation energy is relative to hcp Mg, hcp Zn and α-Ga.", "Our list of phases has no other structure of this formula, so none was compared."], "structure": {"cell": {"a": 9.731, "b": 5.303, "c": 9.24}, "sites": [["Mg", "2a", 0, 0, 0], ["Zn", "2b", 0.5, 0, 0.0069], ["Zn", "2b", 0.5, 0, 0.5074], ["Zn", "4c", 0.2533, 0, 0.1745], ["Zn", "4c", 0.2532, 0, 0.6751], ["Zn", "4d", 0, 0.2484, 0.2505], ["Zn", "4e", 0.5, 0.2497, 0.7553], ["Zn", "8f", 0.2622, 0.2505, 0.9238], ["Ga", "2a", 0, 0, 0.4971]], "relaxed_in": "r²SCAN", "before_relaxation": {"source": "a calculated one from the Alexandria database", "space_group": "Amm2", "cell": {"a": 9.871, "b": 5.397, "c": 9.434}, "sites": [["Mg", "2a", 0, 0, 0], ["Zn", "2b", 0.5, 0, 0.0068], ["Zn", "2b", 0.5, 0, 0.507], ["Zn", "4c", 0.2526, 0, 0.1754], ["Zn", "4c", 0.2551, 0, 0.6765], ["Zn", "4d", 0, 0.2491, 0.25], ["Zn", "4e", 0.5, 0.2498, 0.7553], ["Zn", "8f", 0.2602, 0.2498, 0.9245], ["Ga", "2a", 0, 0, 0.4982]]}}, "values": {"formation_energy_eV_per_atom": 0.016, "energy_above_hull_meV_per_atom": 50, "cohesive_energy_eV_per_atom": 1.56, "band_gap_eV": 0.0, "states_at_fermi_level_per_eV_per_atom": 0.23, "unenhanced_sommerfeld_coefficient_mJ_per_K2_per_mol_of_atoms": 0.54, "density_g_per_cm3": 7.03, "volume_Å3_per_atom": 14.9, "magnetic_order": "none", "dimensions_of_bonding": 3, "is_polar": true, "nearest_neighbours_Å": {"Zn–Ga": 2.63, "Zn–Zn": 2.63, "Mg–Ga": 2.65}, "neighbours": {"Mg": "2 Ga at 2.65 Å and 10 Zn (4 at 2.66, 2 at 2.95 and 4 at 2.96 Å) [anticuboctahedron]", "Zn1, Zn2 and Zn6": "12 Zn at 2.65 to 2.86 Å [anticuboctahedron]", "Zn3": "11 Zn at 2.65 to 2.88 Å and 1 Mg at 2.95 Å [anticuboctahedron]", "Zn4": "11 Zn at 2.65 to 2.89 Å and 1 Ga at 2.96 Å [anticuboctahedron]", "Zn5": "2 Ga at 2.63 and 2.69 Å, 8 Zn at 2.63 to 3.01 Å and 2 Mg at 2.66 Å [anticuboctahedron]", "Zn7": "10 Zn at 2.65 to 3.01 Å, 1 Ga at 2.95 Å and 1 Mg at 2.96 Å [anticuboctahedron]", "Ga": "10 Zn at 2.63 to 2.96 Å and 2 Mg at 2.65 Å [anticuboctahedron]"}, "lowest_mixture_of_other_formulas": [{"formula": "Zn", "share_of_atoms": 0.531}, {"formula": "Mg2Zn11", "space_group": "Pm-3", "share_of_atoms": 0.406, "formation_energy_eV_per_atom": -0.084, "structure_is_from": "the Materials Project"}, {"formula": "Ga", "share_of_atoms": 0.062}], "energy_above_that_mixture_meV_per_atom": 50}, "notes_on_the_results": {"notes": ["No lower state came from starting with parallel spins."]}, "run_times": {"relaxation_and_ground_state": ["The learned potential PET-MAD, first guess at the structure, which DFT may not use (16 atoms): 12 s on 4 vCPUs (Intel Xeon).", "r²SCAN single point, 2 runs (16 atoms): 21 s (48 k-points, spin-polarised) and 33 s (144 k-points, light settings) on 4 vCPUs (Intel Xeon).", "r²SCAN single point, 3 runs (16 atoms): from 7 s (144 k-points, spin-polarised, light settings) to 95 s (960 k-points) on 16 vCPUs, summing to 2.2 min.", "r²SCAN relaxation, 2 runs (16 atoms): 15 s (180 k-points, 7 steps) and 2.0 min (960 k-points, 6 steps) on 16 vCPUs.", "r²SCAN single point with band energies (16 atoms, 180 k-points, bands at 210 k-points): 55 s on 16 vCPUs (Intel Xeon).", "Together these used 91 vCPU-minutes."]}}